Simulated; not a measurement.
{"formula": "Mo2TeSe3", "space_group": "P-6m2", "property": "refractive index and optical absorption", "method": {"name": "r²SCAN+rVV10 by independent particles, moved to HSE06's gap, without excitons, local fields, phonons or spin–orbit coupling", "program": "dft", "known_error": "In our tests on 54 crystals with direct gaps over 1.2 eV, it missed the refractive index measured below the gap by 3% on average, while Abbe numbers were about a quarter too high, and absorption near the edge was often only half the measured."}, "notes": ["Local fields would lower the index and the absorption most for light polarised perpendicular to its layers. In our tests on four layered semiconductors, that index less the one within the layers was 0.2 to 0.6 too high, so a large birefringence may be half the real one, and a small one many times too small or of the wrong sign. If p, d or f levels of Te form a band edge, spin–orbit coupling mixes them, which can brighten a weak or forbidden transition, though not one that parity forbids, and can shrink the spread between polarisations.", "The remaining notes are on the crystal's structure and ground state.", "Without spin–orbit coupling, a narrow gap in r²SCAN+rVV10 of a compound of Sb, Te, Hg or Tl can be too wide as well as too narrow."], "caution": "Some of these results are doubtful; see the notes after them.", "structure": {"cell": {"a": 3.361, "c": 26.754}, "sites": [["Mo", "1a", 0, 0, 0], ["Mo", "1b", 0, 0, 0.5], ["Mo", "2h", "1/3", "2/3", 0.2428], ["Te", "2h", "1/3", "2/3", 0.4303], ["Se", "2g", 0, 0, 0.1815], ["Se", "2g", 0, 0, 0.3041], ["Se", "2h", "1/3", "2/3", 0.0613]], "relaxed_in": "r²SCAN+rVV10", "starting_structure": "a calculated one from the Alexandria database"}, "values": {"refractive_index_at_long_wavelengths": 3.75, "electronic_permittivity": 14.1, "refractive_index_at_589_nm": 4.49, "refractive_index_at_589_nm_by_polarisation": {"across c": 4.86, "along c": 3.72}, "birefringence_at_long_wavelengths": 0.803, "birefringence_at_589_nm": 1.139, "abbe_number": null, "onset_of_direct_absorption_at_1_per_μm_eV": 1.45, "onset_above_band_gap_eV": 0.56, "onset_of_direct_absorption_at_10_per_μm_eV": 1.73, "direct_absorption_at_589_nm_per_μm": 24, "efficiency_of_an_ideal_solar_cell_0.5_μm_thick_by_direct_absorption_percent": 17.6}, "ground_state": {"method": "r²SCAN+rVV10", "program": "dft", "energy_above_hull_meV_per_atom": 23, "magnetic_order": "none"}, "notes_on_the_results": {"notes": ["Every transition is moved up by 0.29 eV, which makes the least direct gap 1.04 eV, as in HSE06. The band gap in HSE06 is 0.89 eV, and without phonons nothing is absorbed between the two.", "The transition across r²SCAN+rVV10's least direct gap, at K, is weak: its Kane energy 2|p|²/m is 0.02 eV, as a mean over polarisations (0.03 across c and 0.00 along c). That is summed over the 3 transitions within about 0.03 eV of the lowest. The first transition at that point whose mean Kane energy is 1 eV or more lies 0.64 eV higher.", "Direct absorption that is under 1 per μm, but can still matter in a thick piece, begins at the least direct gap of 1.04 eV.", "Some polarisation reaches 1 per μm at 1.44 eV, and at 1.76 eV all of them do, a spread of 0.32 eV. By axis, it is first reached at 1.44 eV across c and 1.76 eV along c.", "Up to 8 eV, the mean ε₂, smoothed by 0.1 eV, has peaks of 18 at 2.8 eV and 16 at 4.9 eV.", "Light of 589 nm lies above the direct gap, so the index there is the real part of a complex one, which we haven't tested and which can change fast with the wavelength. The mean index rises by 0.4583 from 656 to 486 nm, for an Abbe number of 7.5, which doesn't count, since the crystal absorbs at or near those wavelengths.", "Sunlight (AM1.5G) offers 52.1 mA/cm² above the band gap of 0.89 eV, of which a film 500 nm thick on a mirror, with no reflection at its front, absorbs 32.3 by direct transitions. With only the radiative loss of a perfect absorber with that gap, a film's efficiency would be 17.6%.", "Spin–orbit coupling, which is left out, narrows the least direct gap by 0.18 eV, and may move the onsets by as much.", "The onsets share the error of HSE06's gap. In our tests on 27 semiconductors to which it gave under 1 eV, HSE06 missed the measured gap by 0.2 eV on average."]}, "run_times": {"this_property": ["HSE06 single point with band energies (12 atoms, 64 k-points, bands at 5 k-points): 40 s on 16 vCPUs (AMD EPYC).", "HSE06 single point (12 atoms, 64 k-points): 26 s on 16 vCPUs (AMD EPYC).", "r²SCAN+rVV10 single point with independent-particle optics (12 atoms, 242 k-points, 162 bands, k·p interpolation between the k-points): 1.7 min on 4 vCPUs (AMD EPYC).", "r²SCAN+rVV10 single point with independent-particle optics (12 atoms, 242 k-points, 1 k-point for the optics, 38 empty bands): 66 s on 4 vCPUs (AMD EPYC).", "Together these used 29 vCPU-minutes."]}}